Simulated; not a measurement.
{"fragment": "BH3", "formula": "BH3", "covered_by": "Cl*, 10 in the cell, or 8.9 a nm²", "face": "Mo(110)", "about": "Part of a network of reactions for the thermal atomic layer deposition of Mo on itself. The slab was cut from the crystal at rev-vdW-DF2's lattice (a = 3.149 Å), and is 6.7 Å thick, with its lowest 50% of atoms held. In rev-vdW-DF2's tests of this slab with Cl, CO and an adatom, a finer k-mesh than the energies' moved an energy of adsorption by up to 0.03 eV (1.5%), a wider cell (where the site was the same) by 0.02 eV (0.8%), and more held layers by 0.02 eV (0.9%), where the percentages are of those energies' mean size. ", "method": "Plane-wave PAW DFT in our DFT code. rev-vdW-DF2 made the structures and vibrations, from starts that learned potentials proposed, and r²SCAN+rVV10, optB88-vdW and RPBE are single points on those structures. optB88-vdW is close kin to rev-vdW-DF2, so their agreement shows little. RPBE has no dispersion, so it binds large fragments too weakly, to the slab and to each other. A star marks what is adsorbed. Energies are electronic, with no zero-point energy unless they say so. PET-MAD ran with D3 dispersion. The slab is Mo64, with its lowest 32 atoms held, in a cell of 1.12 nm² by 22.5 Å, with a dipole correction. Its k-mesh is 2×2 shifted for structures and 3×3 for energies, which are extrapolated from a Gaussian smearing of 0.2 eV. Each energy had a search for lower electronic states. rev-vdW-DF2's also tested for a magnet, and the other methods have spin only where it found one. In a bond or a structure the slab's atoms are marked (s) and the layer's (l), and z is from the slab's highest atom under the layer alone. Atoms count as bonded within 1.22 times the sum of their covalent radii plus 0.1 Å, and hollows of different stacking aren't told apart. Wavenumbers are with the slab held still, so by the reduced mass the stretch of a bond to one of its atoms is too low, by up to about half where that atom is much the lighter. The layer is held still too, so the stretch of a heavy atom's bond to one of its light atoms can be several times too low. The layer's copies are spectators, and whatever the equation names is added to them. Every structure has that same count, which stay whole on the slab but are arranged anew, and its energy is taken against the layer alone, as its own search arranged it, which needn't be the lowest way. What is added can squeeze the spectators into the rest of a small cell, which can cost more than on a wide face at this coverage. Only a metal atom that is added, bare or in a complex, may bond to spectators, and not if one of its ligands is their like. Any other bond to one counts as another species, and so as another step. Whether such a layer would form, or last at a process's temperature, isn't tested here.", "the_layer_alone_in_rev-vdW-DF2": {"copies_by_their_bonds": {"Cl to 3 Mo": 10}}, "known_errors": ["Against 9 binding energies of H, O and small molecules on Ru, Rh and Ir, derived from measurements, the mean absolute error was 0.33 eV (29% of the mean size) in rev-vdW-DF2, 0.49 (43%) in r²SCAN+rVV10, 0.33 (29%) in optB88-vdW and 0.29 (25%) in RPBE. In rev-vdW-DF2, all of them were too strong. RPBE's error is mostly that of NH₃ and two alkanes, which it binds too weakly or not at all. In rev-vdW-DF2, 7 differences between them of over 0.2 eV (0.61 on average) were 25% off, and 100% had the right sign. So rev-vdW-DF2 missed our pass mark (0.2 eV and 25%, with differences under 50% off and 85% right in sign). Trends between faces are barely tested. No measured case had a halogen, a precursor or a large ligand, or was on Mo or a compound.", "That check is of clean faces. Among spectators only two values were checked, water's binding among O on Ru and CO's barrier to burning among O on Rh (with 0.44 of a layer, against the measured 0.5), and the mean absolute error was 0.18 eV (20% of the mean size) in rev-vdW-DF2, 0.33 (37%) in r²SCAN+rVV10, 0.18 (21%) in optB88-vdW and 0.27 (30%) in RPBE. These are too few for a pass.", "A lower arrangement may exist. A fragment that is no step's reactant has seldom had such a start.", "Of 161 random states and tops on covered faces, a search twice as long from another seed found one lower by over 0.1 eV for 29 (18%), by 1.12 eV at most, and only a higher one for 25. It found one for 1 of the 2 that had none.", "In 14 random cases with no spin in the narrower cells, VASP's r²SCAN+rVV10 gave the saddles' heights over their two ends within 0.008 eV of this program's on average (1.0% of their mean size), and 0.04 eV at worst."], "search": "The learned potential PET-MAD relaxed 72 starts, and then 32 changes to the lowest. Another learned potential relaxed the lowest again. DFT relaxed 5 of the proposed structures.", "reaction": "BH3(g) → BH3*", "its_energy_eV": {"covered": {"rev-vdW-DF2": -1.22, "r²SCAN+rVV10": -1.46, "optB88-vdW": -0.96, "RPBE": -0.28, "range": "1.18 eV, 120% of their mean size (0.50 eV without RPBE)", "signs": "agree"}, "clean": {"rev-vdW-DF2": -2.97, "r²SCAN+rVV10": -3.18, "optB88-vdW": -2.81, "RPBE": -2.44}}, "rise_from_the_clean_face_eV": {"rev-vdW-DF2": 1.75, "r²SCAN+rVV10": 1.72, "optB88-vdW": 1.85, "RPBE": 2.16, "range": "0.44 eV, 24% of their mean size (0.13 eV without RPBE)", "signs": "agree"}, "in_rev-vdW-DF2": {"bonded": "B to 4 Mo; H to 1 Mo (×2)", "bonded_on_the_clean_face": "B to 3 Mo; H to 1 Mo (×3)", "bonds_to_the_slab_Å": {"B1–Mo(s)": [2.26, 2.46, 2.48, 2.69], "H2–Mo(s)": [1.89], "H3–Mo(s)": [1.89]}, "own_bonds_Å": {"B1–H2": 1.29, "B1–H3": 1.29, "B1–H4": 1.21}, "bader_charge_e": -0.65, "bader_charges_e": {"B1": 0.83, "H2": -0.49, "H3": -0.49, "H4": -0.5}, "work_function_eV": {"the_layer_alone": 4.63, "with_it": 4.59}, "wavenumbers_cm-1": "219 336 411 462 635 699 837 1285 1412 1853 1959 2481", "to_the_nearest_spectators_Å": ["H3–Cl(l) 2.39", "B1–Cl(l) 3.07", "B1–Cl(l) 3.32"], "structure_Å": "B1 0.00 0.00 1.37; H2 0.54 1.17 1.48; H3 -1.29 0.09 1.39; H4 0.14 -0.46 2.48; Mo(s) -1.11 -1.35 -0.36; Mo(s) -2.01 1.11 -0.02; Mo(s) 1.48 -1.33 -0.12; Mo(s) 0.68 1.23 -0.40; Cl(l) -3.63 0.34 1.79; Cl(l) 3.02 -0.44 1.66; Cl(l) 1.25 -3.05 1.73"}, "run_times": ["a search for a fragment's layers with the learned potential PET-MAD (80 atoms): 1,005 s on 16 vCPUs (AMD EPYC).", "anneals by molecular dynamics, and relaxations with a learned potential, and not DFT (74 atoms): 76 s on one shared H100.", "relaxations with a learned potential, and not DFT, 2 runs (74 to 78 atoms): 2 s each on one shared H100.", "rev-vdW-DF2 relaxation of a slab in our DFT code, 10 runs (74 to 78 atoms): 46 to 255 s each on 16 vCPUs (AMD EPYC, Intel Xeon).", "rev-vdW-DF2 single point on a slab in our DFT code, with a search for lower electronic states, 3 runs (74 to 78 atoms): 24 to 288 s each on 16 vCPUs (AMD EPYC).", "a search for a fragment's poses with the learned potential PET-MAD (68 atoms): 85 s on 16 vCPUs (AMD EPYC).", "a search for a fragment's poses among spectators with the learned potential PET-MAD (78 atoms): 204 s on 16 vCPUs (Intel Xeon).", "r²SCAN+rVV10 single point on a slab in our DFT code, with a search for lower electronic states, 2 runs (74 to 78 atoms): 142 to 710 s each on 16 vCPUs (AMD EPYC, Intel Xeon).", "optB88-vdW single point on a slab in our DFT code, with a search for lower electronic states, 2 runs (74 to 78 atoms): 40 to 85 s each on 16 vCPUs (AMD EPYC).", "RPBE single point on a slab in our DFT code, with a search for lower electronic states, 2 runs (74 to 78 atoms): 28 to 103 s each on 16 vCPUs (AMD EPYC, Intel Xeon).", "rev-vdW-DF2 force constants of an adsorbate by finite differences in our DFT code (78 atoms): 550 s on 16 vCPUs (AMD EPYC)."]}